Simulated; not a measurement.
{"material": "amorphous SiO₂/largely crystalline HfO₂ with an oxide layer of Ba, at 10.9×10¹⁴ cations/cm²", "family": "thinner and thicker dipole layers between amorphous silica and largely crystalline hafnia", "design": {"dopant": "Ba", "codopant": null, "share": 50, "cations": 12}, "added_cations_1e14_per_cm2": {"Ba": 10.88}, "method": "Learned potentials made this structure. NEP89 quenched the two films, and PET-MAD relaxed them, and then, with every mass set to 25 u, melted the middle of the stack at 5000 K, held it at 3200 K for 4.5 ps, cooled it to 1400 K in 9 ps and then to 100 K, and relaxed it. r²SCAN at 500 eV (PAW, Γ point, dipole correction) then relaxed it for up to 12 steps, towards 0.12 eV/Å. Atoms tagged 0 stayed where the potentials put them, and those tagged 2 moved as one body. The undoped stacks' and crystalline oxides' values were calculated beforehand in the DFT code, with the same PAW files. A threshold shift is the vacuum step of a blank, which is the same stack with a layer of HfO₂, less this stack's. The blank's layer has as many cations as this one. What HSE06 adds to the blank is taken from a blank with eight. No cell was tested for whether bonds still join the silica to the hafnia.", "check_against_measurements": "At this dose the method failed its check. With La, Al and Y, mean shifts from the blank were 0.37 V off, where predicting no shift gives 0.29, though the three came out in the measured order. From the stack with no layer, which wasn't the check's zero, they were 0.20 V off. The measured values were interpolated or scaled from other doses, and the other elements and quantities are unchecked at this one. No measured shift was compared for Ba.", "limits": "There is no silicon channel, gate metal or fixed charge, and the layer was put at the interface by hand. The potentials have no explicit long-range electrostatics. PET-MAD's energies favour large dipoles more than r²SCAN's do, so it probably exaggerates differences between layers. The slab's free faces can set its gap. The melt's height is fixed by an assumed volume for each oxide, which the added thickness mostly repeats.", "note": "This is one small glass. Its step scatters from glass to glass by 0.6 to 1.2 V, depending on the layer, so only the mean of many is a prediction. A state's shares are as the DFT code divides it among the atoms, and another division would give other shares.", "zero_of_the_shifts": "The blank only adds HfO₂ to HfO₂, which should shift nothing, yet its vacuum step lies 0.41 ± 0.05 V from that of the stack with no layer, for an unknown cause. So the zero of these shifts is unsure by about that much, and those from the blank were mostly more negative than the measured ones.", "threshold_shift_of_all_cells_V": {"mean": -1.905, "standard_error": 0.092, "cells": 128, "mean_from_the_stack_with_no_layer": -1.495}, "r2SCAN": {"vacuum_step_hafnia_less_silica_eV": 2.489, "slab_gap_eV": 1.481, "highest_filled_state_shares": {"Si": 0.0, "O": 0.88, "Hf": 0.01, "Ba": 0.11}, "lowest_empty_state_shares": {"Si": 0.25, "O": 0.66, "Hf": 0.0, "Ba": 0.09}, "threshold_shift_V": -3.942, "largest_force_left_eV_per_angstrom": 0.087, "dopants": {"Ba": {"effective_coordination_number": 4.97, "oxygen_bond_angstrom": 2.66, "share_of_its_oxygens_on_Si": 0.45, "share_of_its_oxygens_on_Hf": 0.62}}, "Si_O_Si_bridges": 43, "oxygens_on_one_Si": 11, "O_O_bonds": 0}, "structure_from_the_learned_potentials": {"cell_angstrom": [10.5, 10.5, 31.0], "elements": "Si O Si O O O O O O Si O O Si O O O Si O O O Si O O O Si O O O O O Si O Si Si Si Si Si Si O O O O O Si Si O O O Si O O Si O Si Si O O Si O Si O O O O Si O O O O O Si O O O O Hf O O O O Hf O O Hf O Hf Hf O O O O O Hf O Hf O Hf O Hf Hf Hf O Hf O Hf O Hf O Hf O O Hf O O Hf O Hf O O O O O O Hf Hf Hf Hf O O O O Hf O O O O O O O O O Hf O O O Ba Ba Ba Ba O O O O O Ba Ba Ba O Ba Ba Ba Ba O Ba O O O O", "tags": "110101100111101110000000111110101111000111001001001010011001101110010001122221121222121211112112111212122211222112112211121112211222222211112212111111111111111111111111", "positions_angstrom": [[6.638, 6.51, 11.539], [0.033, 0.525, 10.469], [9.562, 9.841, 6.321], [7.332, 6.54, 13.016], [8.583, 8.67, 5.713], [4.893, 5.824, 14.01], [1.952, 1.879, 11.914], [3.155, 3.699, 7.876], [9.185, 4.072, 5.616], [4.039, 5.505, 12.587], [2.748, 0.303, 9.834], [3.83, 2.059, 13.798], [6.778, 8.77, 9.374], [2.905, 9.26, 7.608], [5.166, 9.268, 9.306], [5.997, 2.958, 9.966], [3.426, 9.424, 9.164], [1.441, 1.63, 7.311], [7.373, 2.01, 5.795], [2.531, 6.176, 7.326], [7.741, 3.559, 6.247], [5.068, 5.57, 7.606], [2.299, 7.861, 5.385], [6.284, 1.317, 8.067], [2.513, 2.794, 13.275], [1.335, 2.684, 9.577], [7.156, 5.059, 10.922], [4.728, 4.253, 11.747], [5.828, 0.083, 15.615], [8.574, 0.166, 7.338], [5.083, 9.184, 15.34], [7.752, 3.458, 7.902], [2.308, 9.194, 14.701], [7.105, 2.386, 8.983], [6.202, 3.741, 11.399], [8.836, 0.508, 10.566], [7.122, 0.737, 6.81], [2.515, 6.272, 5.708], [0.587, 4.054, 7.331], [2.762, 4.422, 13.162], [8.418, 1.903, 9.784], [3.3, 5.637, 9.677], [2.121, 0.061, 5.407], [1.067, 1.28, 5.742], [6.28, 6.696, 14.321], [4.037, 5.784, 5.231], [10.129, 0.573, 5.408], [2.82, 8.207, 9.998], [3.575, 5.255, 8.16], [0.416, 9.106, 6.832], [5.085, 6.685, 11.693], [7.108, 8.424, 6.412], [4.59, 8.37, 16.63], [5.492, 5.781, 6.045], [1.964, 9.177, 6.282], [6.093, 8.305, 14.382], [1.218, 9.411, 13.562], [1.657, 3.068, 8.048], [7.347, 8.009, 7.971], [1.522, 1.287, 10.466], [7.177, 7.596, 10.448], [6.373, 9.893, 6.252], [2.785, 6.521, 12.056], [8.367, 0.379, 12.061], [2.377, 6.727, 10.5], [0.985, 2.749, 5.033], [1.237, 5.369, 5.16], [7.862, 9.916, 9.736], [6.233, 7.219, 5.779], [6.572, 4.59, 5.719], [0.334, 4.105, 5.73], [3.872, 9.473, 14.223], [7.816, 8.322, 18.495], [2.298, 8.174, 24.146], [0.535, 3.241, 25.961], [4.047, 7.061, 24.433], [5.792, 5.654, 23.947], [2.407, 2.208, 20.239], [4.149, 1.765, 22.282], [7.551, 0.434, 25.898], [5.714, 0.497, 21.774], [4.043, 3.245, 25.96], [0.541, 0.432, 25.904], [4.04, 1.81, 24.435], [2.183, 7.619, 15.156], [0.547, 7.058, 24.44], [9.235, 5.345, 21.926], [7.538, 3.244, 25.957], [7.6, 4.267, 21.929], [9.005, 6.258, 20.117], [8.996, 9.133, 21.249], [5.569, 1.445, 20.002], [9.289, 4.394, 25.534], [0.483, 1.574, 22.4], [5.876, 5.392, 21.768], [2.285, 0.398, 23.949], [9.414, 0.536, 21.512], [0.905, 10.34, 20.636], [0.25, 3.44, 15.982], [2.289, 4.393, 25.534], [2.231, 0.843, 21.692], [5.79, 2.925, 24.139], [2.534, 7.948, 17.199], [4.039, 5.685, 25.901], [0.537, 1.807, 24.432], [4.053, 8.493, 25.961], [7.71, 7.869, 20.407], [0.591, 6.578, 22.37], [5.792, 4.395, 25.528], [7.546, 8.494, 25.959], [5.797, 8.178, 24.138], [4.399, 8.184, 20.742], [2.561, 5.926, 17.29], [9.29, 5.654, 23.954], [1.96, 5.016, 21.967], [3.965, 4.356, 21.846], [9.3, 9.646, 25.53], [9.3, 8.175, 24.146], [0.258, 4.084, 21.673], [9.04, 1.136, 19.667], [5.868, 6.814, 20.224], [0.551, 8.49, 25.967], [4.085, 6.95, 22.259], [4.326, 3.011, 20.319], [1.932, 4.459, 18.417], [7.542, 1.81, 24.428], [5.8, 9.643, 25.53], [7.506, 6.835, 22.314], [7.549, 1.247, 22.209], [5.794, 0.401, 23.947], [7.538, 5.686, 25.906], [7.546, 7.061, 24.434], [4.043, 0.434, 25.903], [2.288, 2.922, 24.149], [9.295, 0.4, 23.943], [2.283, 5.649, 23.951], [10.446, 4.443, 17.831], [3.282, 8.165, 19.128], [3.739, 9.869, 21.581], [2.059, 5.562, 20.094], [0.541, 5.682, 25.911], [2.298, 9.643, 25.535], [6.158, 9.319, 20.735], [9.289, 2.928, 24.141], [6.816, 2.841, 12.531], [7.486, 3.631, 14.979], [0.701, 0.613, 18.163], [5.345, 5.678, 17.794], [8.109, 3.449, 19.2], [5.86, 4.288, 20.071], [9.89, 4.984, 15.085], [0.794, 6.466, 10.375], [0.692, 8.32, 17.749], [9.473, 1.999, 16.077], [4.166, 2.062, 16.417], [9.296, 6.721, 17.126], [9.328, 5.733, 9.241], [1.21, 2.696, 14.257], [0.636, 6.467, 13.471], [0.754, 7.923, 20.277], [6.98, 0.143, 18.124], [5.572, 0.528, 12.736], [6.955, 6.126, 15.64], [10.099, 0.668, 13.858], [3.803, 3.712, 18.516], [2.21, 9.98, 16.143], [6.469, 3.253, 17.136], [1.811, 2.81, 17.091]]}, "structure_after_r2SCAN": {"cell_angstrom": [10.5, 10.5, 31.0], "elements": "Si O Si O O O O O O Si O O Si O O O Si O O O Si O O O Si O O O O O Si O Si Si Si Si Si Si O O O O O Si Si O O O Si O O Si O Si Si O O Si O Si O O O O Si O O O O O Si O O O O Hf O O O O Hf O O Hf O Hf Hf O O O O O Hf O Hf O Hf O Hf Hf Hf O Hf O Hf O Hf O Hf O O Hf O O Hf O Hf O O O O O O Hf Hf Hf Hf O O O O Hf O O O O O O O O O Hf O O O Ba Ba Ba Ba O O O O O Ba Ba Ba O Ba Ba Ba Ba O Ba O O O O", "tags": "110101100111101110000000111110101111000111001001001010011001101110010001122221121222121211112112111212122211222112112211121112211222222211112212111111111111111111111111", "positions_angstrom": [[6.463, 6.504, 11.6], [-0.036, 0.499, 10.393], [9.562, 9.841, 6.321], [7.099, 6.597, 13.09], [8.583, 8.67, 5.713], [4.674, 5.72, 13.964], [1.822, 1.781, 11.94], [3.155, 3.699, 7.876], [9.185, 4.072, 5.616], [3.852, 5.426, 12.544], [2.691, 0.276, 9.828], [3.652, 2.001, 13.874], [6.722, 8.751, 9.394], [2.905, 9.26, 7.608], [5.115, 9.236, 9.281], [5.937, 3.06, 9.875], [3.38, 9.402, 9.184], [1.441, 1.63, 7.311], [7.373, 2.01, 5.795], [2.531, 6.176, 7.326], [7.741, 3.559, 6.247], [5.068, 5.57, 7.606], [2.299, 7.861, 5.385], [6.284, 1.317, 8.067], [2.341, 2.719, 13.317], [1.34, 2.658, 9.571], [7.036, 5.053, 11.029], [4.576, 4.2, 11.691], [5.408, -0.046, 15.683], [8.574, 0.166, 7.338], [4.684, 9.031, 15.45], [7.752, 3.458, 7.902], [1.977, 8.811, 14.686], [7.069, 2.402, 8.994], [6.061, 3.704, 11.389], [8.778, 0.478, 10.59], [7.122, 0.737, 6.81], [2.515, 6.272, 5.708], [0.587, 4.054, 7.331], [2.589, 4.324, 13.078], [8.334, 1.884, 9.831], [3.266, 5.641, 9.659], [2.121, 0.061, 5.407], [1.067, 1.28, 5.742], [6.024, 6.585, 14.402], [4.037, 5.784, 5.231], [10.129, 0.573, 5.408], [2.758, 8.185, 9.994], [3.575, 5.255, 8.16], [0.416, 9.106, 6.832], [4.904, 6.641, 11.649], [7.108, 8.424, 6.412], [4.15, 8.286, 16.762], [5.492, 5.781, 6.045], [1.964, 9.177, 6.282], [5.783, 8.174, 14.573], [0.927, 8.893, 13.482], [1.657, 3.068, 8.048], [7.347, 8.009, 7.971], [1.454, 1.25, 10.462], [7.048, 7.564, 10.471], [6.373, 9.893, 6.252], [2.598, 6.439, 12.02], [8.347, 0.301, 12.084], [2.278, 6.7, 10.464], [0.985, 2.749, 5.033], [1.237, 5.369, 5.16], [7.815, 9.886, 9.729], [6.233, 7.219, 5.779], [6.572, 4.59, 5.719], [0.334, 4.105, 5.73], [3.527, 9.248, 14.266], [7.23, 7.904, 18.614], [1.746, 7.839, 24.275], [-0.017, 2.905, 26.09], [3.495, 6.725, 24.562], [5.24, 5.318, 24.076], [1.871, 1.855, 20.317], [3.608, 1.439, 22.386], [6.999, 0.098, 26.027], [5.166, 0.155, 21.908], [3.491, 2.909, 26.088], [-0.011, 0.096, 26.033], [3.488, 1.474, 24.563], [1.982, 7.254, 15.2], [-0.005, 6.722, 24.568], [8.71, 5.018, 22.073], [6.987, 2.908, 26.086], [7.073, 3.942, 22.065], [8.482, 5.91, 20.228], [8.479, 8.774, 21.345], [5.029, 1.106, 20.116], [8.737, 4.058, 25.663], [-0.063, 1.23, 22.512], [5.333, 5.049, 21.919], [1.733, 0.062, 24.078], [8.876, 0.176, 21.652], [0.384, 9.998, 20.752], [-0.116, 3.207, 16.032], [1.737, 4.057, 25.663], [1.688, 0.508, 21.823], [5.239, 2.59, 24.268], [2.082, 7.672, 17.282], [3.487, 5.349, 26.029], [-0.015, 1.472, 24.561], [3.501, 8.157, 26.09], [7.179, 7.499, 20.558], [0.045, 6.262, 22.474], [5.24, 4.059, 25.657], [6.994, 8.158, 26.088], [5.245, 7.842, 24.266], [3.868, 7.854, 20.864], [2.066, 5.649, 17.393], [8.738, 5.318, 24.082], [1.417, 4.708, 22.102], [3.412, 4.026, 21.975], [8.748, 9.31, 25.659], [8.748, 7.84, 24.274], [-0.273, 3.76, 21.802], [8.509, 0.769, 19.778], [5.324, 6.466, 20.368], [-0.0, 8.155, 26.095], [3.522, 6.622, 22.368], [3.784, 2.672, 20.477], [1.461, 4.165, 18.526], [6.99, 1.474, 24.557], [5.248, 9.307, 25.658], [6.966, 6.505, 22.432], [7.009, 0.892, 22.302], [5.242, 0.065, 24.076], [6.986, 5.35, 26.035], [6.995, 6.725, 24.562], [3.491, 0.098, 26.031], [1.736, 2.586, 24.278], [8.743, 0.065, 24.072], [1.731, 5.314, 24.08], [9.973, 4.069, 17.895], [2.802, 7.843, 19.197], [3.202, 9.535, 21.694], [1.512, 5.234, 20.204], [-0.011, 5.347, 26.04], [1.746, 9.307, 25.663], [5.633, 8.973, 20.868], [8.737, 2.592, 24.27], [6.641, 2.727, 12.467], [7.109, 3.405, 15.083], [0.232, 0.38, 18.337], [4.919, 5.419, 17.968], [7.578, 3.104, 19.423], [5.33, 3.932, 20.226], [9.53, 4.766, 15.15], [0.721, 6.43, 10.193], [0.243, 8.056, 17.787], [9.136, 1.757, 15.921], [3.788, 1.896, 16.58], [8.831, 6.388, 17.298], [9.121, 5.778, 9.343], [1.022, 2.658, 14.268], [0.449, 6.108, 13.571], [0.225, 7.585, 20.362], [6.419, -0.296, 18.345], [5.423, 0.431, 13.017], [6.647, 5.917, 15.688], [10.11, 0.425, 13.909], [3.317, 3.442, 18.661], [1.66, 9.666, 16.043], [6.016, 3.134, 17.207], [1.394, 2.506, 17.159]]}, "run_times": ["melt and quench of 2 cells with the learned potential PET-MAD, 64 runs (168 atoms): 2,013 to 5,289 s each on 4 vCPUs (AMD EPYC, Intel Xeon).", "r²SCAN relaxation, 127 runs (168 atoms): 137 to 1,746 s each on 16 vCPUs (AMD EPYC, Intel Xeon).", "HSE06 single point, 4 runs (168 atoms): 495 to 1,125 s each on 16 vCPUs (AMD EPYC, Intel Xeon).", "r²SCAN relaxation (168 atoms): 643 s on 16 vCPUs (AMD EPYC)."]}